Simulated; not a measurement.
{"formula": "Ca3B2N4", "space_group": "Immm", "property": "spin–orbit splittings at the band edges", "method": {"name": "r²SCAN with spin–orbit coupling", "program": "dft", "known_error": "In our tests on 11 semiconductors with no atom heavier than tellurium, r²SCAN's split-off energies were typically 5% under the measured ones (in Carrier and Wei, arXiv:cond-mat/0403409), while its gaps are usually too narrow, and its spin splittings have had only one test against measurement (Sakano et al., arXiv:1205.3005)."}, "notes": ["The bands, and so the gap, were made self-consistent with spin–orbit coupling, with no atom moved.", "The crystal has an inversion, which with time reversal keeps every level twofold, so no band's spins are split.", "Coordinates of k are in the reciprocal axes of the conventional cell.", "The remaining notes are on the crystal's structure and ground state.", "The gap in r²SCAN is typically 20 to 30% too narrow, by our tests."], "caution": "The crystal's structure or ground state is in some doubt; see the notes after the results.", "structure": {"cell": {"a": 3.538, "b": 6.401, "c": 10.804}, "sites": [["Ca", "2a", 0, 0, 0], ["Ca", "4j", 0.5, 0, 0.2951], ["B", "4h", 0, 0.2163, 0.5], ["N", "8l", 0, 0.2481, 0.378]], "relaxed_in": "r²SCAN", "starting_structure": "a calculated one from the Open Quantum Materials Database"}, "values": {"r²SCAN_gap_without_the_coupling_eV": 1.79, "r²SCAN_gap_with_the_coupling_eV": 1.79, "valence_top_at": "near k = (0.22, 0, 1)", "conduction_bottom_at": "zone-boundary point k = (0, 0, 1)", "valence_spin_splitting_meV": 0, "valence_spin_splitting_coefficient_α_eV_Å": 0, "conduction_spin_splitting_meV": 0, "conduction_spin_splitting_coefficient_α_eV_Å": 0}, "ground_state": {"method": "r²SCAN", "program": "dft", "energy_above_hull_meV_per_atom": 93, "magnetic_order": "none"}, "notes_on_the_results": {"notes": ["Without the coupling, neither edge is a threefold level that lies clear of the other bands, so no split-off energy is given.", "The remaining notes are on the crystal's structure and ground state.", "The crystal lies 93 meV per atom above another structure of this formula, one from the Materials Project in space group Cmce."]}, "run_times": {"this_property": ["r²SCAN+SOC single point with band energies (9 atoms, 96 k-points, with a search for the band edges over many further k-points): 9 s on 16 vCPUs (Intel Xeon)."]}}